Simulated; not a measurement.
{"formula": "Na2Ru(NO)(NO2)4(OH)·2H2O", "space_group": "C2/m", "property": "relaxed structure and formation energy", "method": {"name": "r²SCAN", "program": "dft", "known_error": "On oxides and halides in our tests, it missed measured formation enthalpies by 0.07 eV per atom and volumes by 1% on average. Its competing phases and elements may have used any of our builds. Put on one zero, their energies agreed within 0.13 meV per atom in nine of ten, but about one magnetic run in fifty ended in another state."}, "notes": ["The hull is built from a list of measured and predicted phases of these elements, in the same method. Most of those were relaxed by a learned potential and then loosely by DFT, which in a few left the potential's cell as it was.", "In our tests the cohesive energies of 22 transition metals missed by 0.4 eV per atom on average, and a compound carries its elements' errors in proportion.", "The formation energy leaves out zero-point energy, which matters with so much hydrogen.", "A label such as Na1 counts that element's sites, in the structure's order.", "Our list of phases has no other structure of this formula, so none was compared.", "The gap in r²SCAN is typically 20 to 30% too narrow, by our tests."], "structure": {"cell": {"a": 12.622, "b": 14.349, "c": 7.517, "beta": 121.33}, "sites": [["Na", "4e", 0.25, 0.25, 0], ["Na", "4g", 0, 0.1086, 0], ["Ru", "4i", 0.2654, 0, 0.5031], ["N", "4i", 0.4245, 0, 0.689], ["N", "8j", 0.2142, 0.3946, 0.6706], ["N", "8j", 0.2306, 0.1029, 0.6655], ["H", "4i", 0.0418, 0, 0.3621], ["H", "8j", 0.0163, 0.2093, 0.686], ["H", "8j", 0.0428, 0.2794, 0.2364], ["O", "4i", 0.0881, 0, 0.2919], ["O", "4i", 0.4723, 0, 0.1859], ["O", "8j", 0.0173, 0.2294, 0.8094], ["O", "8j", 0.1268, 0.1077, 0.6418], ["O", "8j", 0.1326, 0.3359, 0.5796], ["O", "8j", 0.1859, 0.3432, 0.2135], ["O", "8j", 0.2164, 0.1087, 0.1374]], "relaxed_in": "r²SCAN", "before_relaxation": {"source": "a measured one from the Crystallography Open Database", "space_group": "C2/m", "cell": {"a": 12.877, "b": 14.587, "c": 7.448, "beta": 121.52}, "sites": [["Na", "4e", 0.25, 0.25, 0], ["Na", "4g", 0, 0.11, 0], ["Ru", "4i", 0.2619, 0, 0.5028], ["N", "4i", 0.42, 0, 0.6883], ["N", "8j", 0.2165, 0.3978, 0.6716], ["N", "8j", 0.2316, 0.1005, 0.671], ["H", "4i", 0.046, 0, 0.351], ["H", "8j", 0.004, 0.217, 0.711], ["H", "8j", 0.033, 0.274, 0.233], ["O", "4i", 0.0872, 0, 0.2888], ["O", "4i", 0.4786, 0, 0.1903], ["O", "8j", 0.0136, 0.2316, 0.8047], ["O", "8j", 0.13, 0.1105, 0.6423], ["O", "8j", 0.1312, 0.345, 0.5857], ["O", "8j", 0.1849, 0.352, 0.198], ["O", "8j", 0.2128, 0.1117, 0.1384]]}}, "values": {"formation_energy_eV_per_atom": -0.797, "energy_above_hull_meV_per_atom": 85, "cohesive_energy_eV_per_atom": 3.92, "band_gap_eV": 2.45, "gap_is_direct": true, "least_direct_gap_eV": 2.45, "density_g_per_cm3": 2.37, "volume_Å3_per_atom": 11.63, "magnetic_order": "none", "dimensions_of_bonding": 3, "is_polar": false, "nearest_neighbours_Å": {"H–O": 0.96, "N–O": 1.14, "Ru–N": 1.75, "Na–O": 2.33}, "neighbours": {"Na1": "8 O (6 at 2.41 to 2.53 and 2 at 2.97 Å) [2 more O at 3.08 Å]", "Na2": "6 O (2 at 2.33, 2 at 2.36 and 2 at 2.44 Å)", "Ru": "5 N (1 at 1.75 and 4 at 2.10 Å) and 1 O at 1.96 Å [RuN₅O octahedron, uneven bonds]", "N1": "1 O at 1.14 Å and 1 Ru at 1.75 Å (O–N–Ru 178°)", "N2 and N3": "2 O at 1.23 to 1.24 Å (120° apart) and 1 Ru at 2.10 Å", "H1": "1 O at 0.97 Å, facing 2 O at 2.37 Å (O–H···O 111°)", "H2 and H3": "1 O at 0.96 to 0.97 Å, facing 1 O at 2.11 to 2.16 Å (O–H···O 132 to 147°)", "O1": "1 H at 0.97 Å, 1 Ru at 1.96 Å and 2 Na at 2.44 Å", "O2 and O4": "1 N at 1.14 to 1.23 Å", "O3": "2 H at 0.96 and 0.97 Å (105° apart) and 2 Na at 2.33 and 2.53 Å (Na–O–Na 101°)", "O5": "1 N at 1.23 Å and 1 Na at 2.97 Å", "O6": "1 N at 1.24 Å and 1 Na at 2.52 Å", "O7": "1 N at 1.24 Å and 2 Na at 2.36 and 2.41 Å"}, "shortest_distances_of_other_pairs_Å": {"Na–N": 3.08, "Na–Na": 3.12, "Na–Ru": 3.84}, "lowest_mixture_of_other_formulas": [{"formula": "NaNO3", "space_group": "R-3c", "share_of_atoms": 0.4, "formation_energy_eV_per_atom": -1.001, "structure_is_from": "the Materials Project"}, {"formula": "(H3O)NO3·2H2O", "space_group": "P2_12_12_1", "share_of_atoms": 0.336, "formation_energy_eV_per_atom": -0.851, "structure_is_from": "the Materials Project"}, {"formula": "RuO2", "space_group": "P4_2/mnm", "share_of_atoms": 0.12, "formation_energy_eV_per_atom": -1.193, "structure_is_from": "the Materials Project"}, {"formula": "N2", "space_group": "Pa-3", "share_of_atoms": 0.096, "formation_energy_eV_per_atom": -0.016, "structure_is_from": "the Materials Project"}, {"formula": "H2O", "space_group": "Cmc2_1", "share_of_atoms": 0.048, "formation_energy_eV_per_atom": -1.045, "structure_is_from": "the Materials Project"}], "energy_above_that_mixture_meV_per_atom": 85}, "measured": ["Measured at an unlisted temperature: a = 12.877 Å, b = 14.587 Å, c = 7.448 Å and β = 121.52° (Blake et al., Acta Crystallographica C 48, 982, 1992; COD 2020244). The relaxed volume is 2.5% smaller. In the measured cell, the relaxed fractional coordinates put every atom but H within 0.17 Å of its measured place, and every H within 0.33 Å. A measured place of H is often rough, above all where it was found with X-rays, which hardly see H and put it too near the atom that it is bonded to."], "notes_on_the_results": {"notes": ["DFT reaches this structure both by itself and after a learned potential has taken the relaxation's first steps. No distortion of lower symmetry was looked for, except any that an order of spins or orbitals brings, so the crystal may be unstable against one.", "Through its 8 O, Na1 shares edges with 2 Na. Through its 6 O, Na2 shares edges with 3 Na. That count leaves out Ru and N.", "The formation energy is relative to bcc Na, hcp Ru, N₂ molecules, H₂ molecules and O₂ molecules.", "The relaxed crystal is itself among the listed phases, one from the Materials Project, and the Materials Project or the COD lists a sample in its space group.", "No moments survive from a start with parallel spins.", "The band gap is direct, at a point near k = (0.47, 0, −0.5). The valence bands are as high at the zone-boundary point k = (0, 0, 0.5), to within 0.01 eV. The conduction bands are as low at the zone-boundary point k = (0.5, 0.5, −0.5), to within 0.01 eV. Here k is in the reciprocal axes of the conventional cell."]}, "run_times": {"relaxation_and_ground_state": ["The learned potential PET-MAD, first guess at the structure, which DFT may not use (50 atoms): 26 s on 4 vCPUs (Intel Xeon).", "r²SCAN single point, 3 runs (50 atoms): from 12 s (18 k-points, spin-polarised) to 18 s (75 k-points) on 16 vCPUs (AMD EPYC), summing to 44 s.", "r²SCAN relaxation, 3 runs (50 atoms): from 19 s (12 k-points, 12 steps) to 27 s (24 k-points, 10 steps) on 16 vCPUs (AMD EPYC), summing to 65 s.", "r²SCAN single point with band energies, 2 runs (50 atoms, 24 k-points): 11 s (bands at 41 k-points) and 24 s (bands at 61 k-points) on 16 vCPUs (AMD EPYC).", "Together these used 40 vCPU-minutes."]}}